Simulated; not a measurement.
{"formula": "SrZn2Ga6", "space_group": "P4/mmm", "property": "relaxed structure and formation energy", "method": {"name": "r²SCAN", "program": "dft", "known_error": "On alloys and other crystals with few anions or none in our tests, it missed measured formation enthalpies by 0.05 eV per atom and volumes by 1.5% on average. Its competing phases and elements may have used any of our builds. Put on one zero, their energies agreed within 0.13 meV per atom in nine of ten, but about one magnetic run in fifty ended in another state."}, "notes": ["A learned potential took the relaxation's first steps, and DFT finished it. No distortion of lower symmetry was looked for, except any that an order of spins or orbitals brings, so the crystal may be unstable against one.", "The hull is built from a list of measured and predicted phases of these elements, in the same method. Most of those were relaxed by a learned potential and then loosely by DFT, which in a few left the potential's cell as it was.", "The states at the Fermi level are averaged over about 0.1 eV.", "A label such as Ga1 counts that element's sites, in the structure's order.", "The formation energy is relative to fcc Sr (ferromagnetic in r²SCAN, unlike the real metal; the moments lower that metal by about 8 meV per Sr atom), hcp Zn and α-Ga.", "Our list of phases has no other structure of this formula, so none was compared."], "values": {"formation_energy_eV_per_atom": -0.152, "energy_above_hull_meV_per_atom": 125, "cohesive_energy_eV_per_atom": 2.57, "band_gap_eV": 0.0, "states_at_fermi_level_per_eV_per_atom": 0.3, "unenhanced_sommerfeld_coefficient_mJ_per_K2_per_mol_of_atoms": 0.72, "density_g_per_cm3": 6.02, "volume_Å3_per_atom": 19.51, "magnetic_order": "none", "dimensions_of_bonding": 3, "is_polar": false, "nearest_neighbours_Å": {"Zn–Zn": 2.42, "Zn–Ga": 2.6, "Ga–Ga": 2.78, "Sr–Ga": 3.41}, "neighbours": {"Sr": "8 Ga at 3.41 Å and 8 Zn at 3.60 Å", "Zn": "1 Zn at 2.42 Å, 5 Ga (1 at 2.60 and 4 at 2.69 Å) and 4 Sr at 3.60 Å", "Ga1": "8 Ga at 2.78 Å [cube]", "Ga2": "2 Zn at 2.60 Å and 8 Ga at 2.78 Å", "Ga3": "2 Zn at 2.69 Å, 5 Ga (4 at 2.78 and 1 at 2.79 Å) and 2 Sr at 3.41 Å [4 more Ga at 3.39 Å]"}, "lowest_mixture_of_other_formulas": [{"formula": "SrGa4", "space_group": "I4/mmm", "share_of_atoms": 0.468, "formation_energy_eV_per_atom": -0.479, "structure_is_from": "the Materials Project"}, {"formula": "Ga", "share_of_atoms": 0.292}, {"formula": "Sr4Zn51", "space_group": "R-3", "share_of_atoms": 0.24, "formation_energy_eV_per_atom": -0.219, "structure_is_from": "the Materials Project"}], "energy_above_that_mixture_meV_per_atom": 125}, "structure": {"cell": {"a": 4.798, "c": 7.627}, "sites": [["Sr", "1a", 0, 0, 0], ["Zn", "2h", 0.5, 0.5, 0.1585], ["Ga", "1b", 0, 0, 0.5], ["Ga", "1d", 0.5, 0.5, 0.5], ["Ga", "4i", 0, 0.5, 0.317]], "relaxed_in": "r²SCAN", "before_relaxation": {"source": "a calculated one from the Alexandria database", "space_group": "P4/mmm", "cell": {"a": 4.861, "c": 7.735}, "sites": [["Sr", "1a", 0, 0, 0], ["Zn", "2h", 0.5, 0.5, 0.1581], ["Ga", "1b", 0, 0, 0.5], ["Ga", "1d", 0.5, 0.5, 0.5], ["Ga", "4i", 0, 0.5, 0.3133]]}}, "notes_on_the_results": {"notes": ["No moments survive from a start with parallel spins."]}, "run_times": {"relaxation_and_ground_state": ["The learned potential PET-MAD, first guess at the structure, which DFT may not use (9 atoms): 15 s on 4 vCPUs (AMD EPYC).", "r²SCAN single point, 4 runs (9 atoms): from 8 s (192 k-points, light settings) to 17 s (512 k-points) on 4 vCPUs (AMD EPYC), summing to 47 s.", "r²SCAN relaxation (9 atoms, 216 k-points, 4 steps): 15 s on 4 vCPUs (AMD EPYC).", "r²SCAN relaxation (9 atoms, 512 k-points, 6 steps): 12 s on 16 vCPUs (AMD EPYC).", "r²SCAN single point with band energies (9 atoms, 256 k-points, bands at 144 k-points): 8 s on 16 vCPUs (AMD EPYC).", "Together these used 10 vCPU-minutes."]}}